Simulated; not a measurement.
{"formula": "MoCrRh6", "space_group": "P4/mmm", "property": "Bader charges", "method": {"name": "r²SCAN, with Bader's analysis of the density", "program": "our DFT code", "known_error": "In our tests on over 100 crystals, our DFT code's and VASP's mean charges of an element differed by 0.01 e in the median, and by about 0.3 e at most, in perchlorates, where our DFT code's match a calculation with all the electrons."}, "notes": ["A Bader charge is not an oxidation state: in a salt it's usually smaller, and in an alloy it also counts how the atoms share the space.", "Our own script averages the atoms' charges, and gives any maximum of the density on a bond between two like atoms of a non-metal or metalloid to those atoms.", "Electrons between the atoms, as in an electride, count as an atom's unless the density has a maximum there.", "The remaining notes are on the crystal's structure and ground state.", "r²SCAN puts the magnetic metals Cr, Fe and Co too low in energy beside many of their compounds, so one that has been made can seem unstable, most of all where that element is among its competing phases.", "r²SCAN can give a metal moments that are too large, or that the real one lacks, and can choose the wrong order."], "values": {"mean_charges_e": {"Mo": 1.04, "Cr": 1.02, "Rh": -0.34}, "mean_basin_volumes_Å3": {"Mo": 12.4, "Cr": 9.8, "Rh": 14.7}}, "structure": {"cell": {"a": 5.388, "c": 3.811}, "sites": [["Mo", "1a", 0, 0, 0], ["Cr", "1c", 0.5, 0.5, 0], ["Rh", "2f", 0, 0.5, 0], ["Rh", "4k", 0.2488, 0.2488, 0.5]], "relaxed_in": "r²SCAN", "starting_structure": "a calculated one from the Alexandria database"}, "ground_state": {"method": "r²SCAN", "program": "our DFT code", "energy_above_hull_meV_per_atom": 14, "magnetic_order": "ferromagnetic"}, "repeats": [{"of": "Bader's analysis", "report": ["The program critic2 divided VASP's r²SCAN density of our DFT code's structure among the atoms by Bader's method.", "Bader charges, in e, as each element's mean: Mo +1.03, Cr +0.99 and Rh −0.34."]}], "run_times": {"this_property": ["Our DFT code, r²SCAN single point with Bader charges (8 atoms, 784 k-points, spin-polarised): 70 s on 4 vCPUs (AMD EPYC)."]}}